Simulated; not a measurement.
{"formula": "InGa7O12", "space_group": "P-1", "property": "doping limits", "method": {"name": "r²SCAN supercells of the charged native defects, at one k-point, corrected for their size, and set against HSE06's band edges", "program": "VASP 6.6.1, with our DFT code for the band edges and the permittivity, and pydefect 0.10.1 for the correction", "known_error": "Where two crystals' limits differed by 0.75 eV or more, the one with the lower value had reached the higher measured carrier density in 26 of 26 p-type pairs, mostly against three oxides, and 36 of 47 n-type ones, and in wide gaps the limits can be too hopeful by 0.7 eV or more."}, "notes": ["The limits are from vacancies of In, Ga and O; interstitial In, Ga and O; the antisites O on Ga, O on In, Ga on O, In on O, Ga on In and In on Ga. Of the sites of Ga and O, only three each were calculated. Net charges are in brackets, with any spin. With its electrons paired, each is taken at its usual charges, or, if it has none, at growing charges of both signs, up to one that is too great for it, and beyond 4 only as far as its ions' full charges lead. Unpaired electrons are tried where one of those states has a level for them. A listed state needn't be the defect's stable one anywhere in the gap, and at a high charge may include carriers that the host traps beside it. The supercell has 120 atoms, and its images lie 9.9 Å apart. There, at one mean-value k-point, away from Γ, VASP relaxed 143 defect structures with PBEsol, and then, with r²SCAN, each defect's best at each charge that it held. A relaxation stops, often at its first step in the second functional, once it is predicted to gain under 4 meV more in the first or 8 meV in the second, and that gain is counted. One that runs out of steps may have up to 50 meV left. The size correction (after Kumagai and Oba) uses a static permittivity of 9.9 to 12.3 by axis.", "A limit is the Fermi level at which the first of these native defects costs nothing, and says nothing of whether a dopant dissolves or is shallow.", "The remaining notes are on the crystal's structure and ground state.", "The gap in r²SCAN is typically 20 to 30% too narrow, by our tests."], "caution": "Some of these results are doubtful; see the notes after them.", "structure": {"cell": {"a": 7.648, "b": 7.747, "c": 8.508, "alpha": 72.23, "beta": 75.52, "gamma": 67.08}, "sites": [["In", "2i", 0.0227, 0.2895, 0.2882], ["Ga", "2i", 0.0923, 0.0959, 0.7071], ["Ga", "2i", 0.1645, 0.6662, 0.0469], ["Ga", "2i", 0.2274, 0.4593, 0.4589], ["Ga", "2i", 0.2801, 0.0402, 0.0355], ["Ga", "2i", 0.3498, 0.8414, 0.4509], ["Ga", "2i", 0.4175, 0.4071, 0.7948], ["Ga", "2i", 0.4774, 0.2107, 0.2099], ["O", "2i", 0.0352, 0.3173, 0.536], ["O", "2i", 0.0561, 0.2724, 0.0384], ["O", "2i", 0.1259, 0.8711, 0.1334], ["O", "2i", 0.1369, 0.8988, 0.6093], ["O", "2i", 0.2163, 0.4606, 0.6877], ["O", "2i", 0.2259, 0.4456, 0.2201], ["O", "2i", 0.3023, 0.0197, 0.8104], ["O", "2i", 0.3021, 0.0537, 0.2687], ["O", "2i", 0.3708, 0.6182, 0.8786], ["O", "2i", 0.3724, 0.6361, 0.3702], ["O", "2i", 0.4452, 0.2248, 0.4411], ["O", "2i", 0.4649, 0.1912, 0.973]], "relaxed_in": "r²SCAN", "starting_structure": "an ordered model of a disordered alloy, made by putting other elements into a structure from the Materials Project or the Crystallography Open Database and relaxing it with the learned potential PET-OMat"}, "values": {"host_band_gap_eV": 3.94, "p_type_limit_above_valence_band_eV": 0.9, "n_type_limit_below_conduction_band_eV": null, "growth_for_these_limits": "the best for each doping"}, "ground_state": {"method": "r²SCAN", "program": "our DFT code", "energy_above_hull_meV_per_atom": 7, "magnetic_order": "none"}, "notes_on_the_results": {"notes": ["Aligned by the mean electrostatic potential, HSE06's valence-band top lies 0.85 eV below r²SCAN's, and its conduction-band bottom 0.31 eV above r²SCAN's, whose gap is 2.78 eV with the supercell's settings. The chemical potentials are bounded by the crystal's competing phases, calculated in our DFT code with r²SCAN at 0 K, and by O₂ at 1000 K and 1 bar, with free energies from CODATA and the NIST-JANAF tables. Any lower form of its own formula is ignored. These energies put the crystal 7 meV per atom above its competing phases of other formulas, which is within the functional's error, so it is taken as level with them, which narrows the chemical potentials' range or fixes them.", "p-type limit: 0.90 eV, counted from the valence-band top into the gap. With the Fermi level there, the O vacancy (2+) costs nothing. This is with chemical potentials, counted from the elements at 0 K, of −2.99 eV for In, −3.57 eV for Ga and −1.10 eV for O, in equilibrium with O₂ gas at 1000 K and 1 bar, solid Ga₂O₃ from the Materials Project and solid InGaO₃ from the Materials Project.", "In that growth, with the Fermi level at the valence-band top, the formation energies, in the order in which the donors would pin it, are −1.79 eV for the O vacancy (2+), −2.36 eV for interstitial Ga (3+), −3.67 eV for Ga on O (5+), −2.62 eV for In on O (5+), −1.48 eV for In on O (4+, spin 1/2), −1.03 eV for interstitial In (3+), −1.25 eV for Ga on O (4+, spin 1/2), −0.73 eV for In on O (3+), −0.42 eV for Ga on O (3+), 1.09 eV for interstitial Ga (2+, spin 1/2), 1.96 eV for interstitial In (2+, spin 1/2), 3.13 eV for Ga on O (2+, spin 1/2), 4.40 eV for interstitial Ga (+), 5.24 eV for interstitial In (+), 5.36 eV for O on Ga (+, spin 1), 6.32 eV for Ga on O (+), 6.41 eV for O on In (+) and 6.76 eV for In on O (+). Around the O vacancy (2+), one Ga atom nearby moves 1.1 Å away from the site, and then has 3 O at 1.83 Å.", "n-type limit: not settled, since a calculation gave no energy for interstitial O (2−), which might pin first. The structures that did settle put it at −0.99 eV or more, counted from the conduction-band bottom into the gap. Only with the Fermi level at that value would the Ga vacancy (3−) cost nothing. This is with chemical potentials, counted from the elements at 0 K, of 0.00 eV for In, −0.58 eV for Ga and −3.09 eV for O, in equilibrium with elemental In, solid Ga₂O₃ from the Materials Project and solid InGaO₃ from the Materials Project.", "In that growth, with the Fermi level at the conduction-band bottom, the formation energies, in the order in which the acceptors would pin it, are 2.98 eV for the Ga vacancy (3−), 3.27 eV for the In vacancy (3−), 8.01 eV for O on In (5−), 8.37 eV for O on In (4−, spin 1/2), 6.93 eV for Ga on O (3−), 4.86 eV for the Ga vacancy (2−, spin 1/2), 4.98 eV for the In vacancy (2−, spin 1/2), 8.19 eV for O on In (3−), 8.49 eV for O on Ga (3−), 8.65 eV for O on In (2−, spin 1/2), 8.68 eV for O on Ga (2−, spin 1/2), 5.11 eV for Ga on O (−), 9.83 eV for O on Ga (−) and 10.25 eV for O on In (−). Where a defect costs more at a greater charge, by these energies it never takes that charge with the Fermi level in the gap. Around the Ga vacancy (3−), one Ga atom nearby moves 1.8 Å, to lie between two empty sites, and then has 6 O at 1.93 to 2.07 Å.", "HSE06 often falls short in a gap this wide. DD-RSH-CAM, a hybrid whose exact exchange follows the crystal's screening in r²SCAN, puts the band edges 5.4 eV apart, by our DFT code and without spin–orbit coupling. In oxides that is often 0.5 eV or more too wide. With its edges in place of HSE06's, the same defects would give a p-type limit of 2.06 eV. In our tests on four oxides and nitrides, published n-type limits lay within about 0.2 eV of DD-RSH-CAM's, and three p-type ones between the two hybrids'.", "O on Ga (3+), O on Ga (2+), O on In (3+) and O on In (2+) are left out, since each doesn't hold that charge here, and takes electrons from the valence band or from distant atoms. In on O (2+), O on Ga (5−), O on Ga (4−), Ga on O (2−), Ga on In (2−), Ga on In (−), In on O (−), In on Ga (2−) and In on Ga (−) are left out, since each doesn't hold that charge here, and gives electrons to the conduction band or to distant atoms. Whether a defect holds a charge was tested only in PBEsol or r²SCAN, so a state that is left out might be held with the Fermi level between r²SCAN's band edge and HSE06's. A hole or an electron in a wide orbital that is made of a band's own states is taken to move with that band's edge from r²SCAN to HSE06. The formation energies above include that change, which is 0.31 eV for interstitial Ga (2+, spin 1/2)."]}, "run_times": {"this_property": ["Our DFT code, r²SCAN single point (40 atoms, 3×3×3 k-mesh): 18 s on 4 vCPUs (Intel Xeon 6975P-C).", "Our DFT code, HSE06 single point (40 atoms, 3×3×3 k-mesh): 2.3 min on 32 vCPUs (AMD EPYC).", "Our DFT code, r²SCAN single point with band energies (40 atoms, 48 k-points, bands at 4 k-points): 41 s on 4 vCPUs (Intel Xeon 6975P-C).", "Our DFT code, r²SCAN DFPT Γ-point phonons, permittivity and Born charges with their ground state (40 atoms, 48 k-points, further k-points of its own for the field's response): 7.9 min on 16 vCPUs (AMD EPYC).", "pydefect, finite-size charge corrections, 175 runs: 2 to 4 s each on 4 vCPUs, summing to 7.3 min.", "Our DFT code, r²SCAN DFPT permittivity and Born charges with their ground state (40 atoms, 48 k-points, further k-points of its own for the field's response): 3.6 min on 16 vCPUs (AMD EPYC).", "Our DFT code, RPA@r²SCAN dielectric matrix at one q-point with its ground state (40 atoms, 1 k-point, 1,824 empty bands, 150 eV screening cutoff): 60 s on 16 vCPUs (AMD EPYC).", "Our DFT code, DD-RSH-CAM single point (40 atoms, 3×3×3 k-mesh): 4.1 min on 32 vCPUs (AMD EPYC).", "Its runs, timed or not, include those on the perfect crystal, and any on an element, but not those behind its hull of competing phases."]}}